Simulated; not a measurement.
{"series": "on α-cristobalite SiO₂(101) with 4.9 single silanols per nm²: first SiCl₄ binds at O–H and loses Cl as HCl; and in this step H₂O replaces the grafted group's Cl with OH, releasing HCl, with or without a helper, whose own adsorption counts in energies from the gas", "what_changes": "the helping molecule", "about": "These values are gathered from the members' own records, and the series may have further members that aren't given here. A pair of members is compared in the methods that have both. The methods disagree on it if two put it in opposite orders, each by more than any stated margin, and it's otherwise too close to tell if one is within that margin. Signs are counted likewise. A percentage is null where the mean size is within the margin. Agreement between methods doesn't show that they're right.", "quantities": [{"quantity": "the adsorption energy, in eV", "methods_and_checks": [{"for": ["one NH₃ from the gas, which leaves bound to the hydrogen halide", "one pyridine from the gas, which leaves bound to the hydrogen halide"], "about": "Plane-wave PAW DFT on slabs in VASP 6.6.1, with no zero-point terms. A learned potential proposed the structures, r²SCAN+rVV10 converged them, and any other method is a single point on those. This sort of step missed our check against measurements. Against 4 measured apparent activation energies, of silanes with silica's OH and of water with Al–CH₃, with zero-point terms added, r²SCAN+rVV10 was off by 0.27 eV on average (31% of their mean size), and too low in 2. On the same structures the error was 0.26 eV (30%) in HSE06-D3(BJ), 0.28 eV (33%) in rev-vdW-DF2, 0.48 eV (56%) in RPBE. Of 5 differences over 0.3 eV between those cases, r²SCAN+rVV10 had the right sign in 3, and was off by 0.45 eV (55%) on average. One reference was measured in supercritical CO₂, and one is our slope through two measured rates. No barrier of a metal precursor, or on a nitride, was checked. As a rough test of energies, one molecule's ligand exchanges in r²SCAN+rVV10 released this share of a whole cycle's measured heat, which includes the film's condensation: 72% for Al₂O₃. These checks, and any counts of repeated searches, are from calculations in our DFT code, another code. On our DFT code's structures for 81 cases, VASP's barriers and energies differed from that code's by a mean 0.016 eV in r²SCAN+rVV10 (1.4% of their mean size), by 0.009 eV or less in HSE06-D3(BJ) and RPBE (under 1%), and by 0.031 eV in rev-vdW-DF2 (3%). In the 38 quickest of 64 cases that were repeated whole, r²SCAN+rVV10's values differed by a median 0.013 eV (1%). But three of those searches ended with another path or site, and had values up to fourfold, or 1.5 eV, apart. RPBE has no dispersion term, so can put a state that dispersion binds, as it does a large adsorbed molecule, far too high. The methods' agreement is therefore also counted without it. A value “on a cluster” is a hybrid's on the slab, corrected to the named method on a cluster that is cut from it, and so isn't independent of that hybrid's."}, {"for": ["one NMe₃ from the gas, which leaves bound to the hydrogen halide"], "about": "Plane-wave PAW DFT on slabs in VASP 6.6.1, with no zero-point terms. A learned potential proposed the structures, r²SCAN+rVV10 converged them, and any other method is a single point on those. This sort of step missed our check against measurements. Against 4 measured apparent activation energies, of silanes with silica's OH and of water with Al–CH₃, with zero-point terms added, r²SCAN+rVV10 was off by 0.27 eV on average (31% of their mean size), and too low in 2. On the same structures the error was 0.26 eV (30%) in HSE06-D3(BJ), 0.28 eV (33%) in rev-vdW-DF2, 0.48 eV (56%) in RPBE. Of 5 differences over 0.3 eV between those cases, r²SCAN+rVV10 had the right sign in 3, and was off by 0.45 eV (55%) on average. One reference was measured in supercritical CO₂, and one is our slope through two measured rates. No barrier of a metal precursor, or on a nitride, was checked. As a rough test of energies, one molecule's ligand exchanges in r²SCAN+rVV10 released this share of a whole cycle's measured heat, which includes the film's condensation: 72% for Al₂O₃. These checks, and any counts of repeated searches, are from calculations in our DFT code, another code. On our DFT code's structures for 81 cases, VASP's barriers and energies differed from that code's by a mean 0.016 eV in r²SCAN+rVV10 (1.4% of their mean size), by 0.009 eV or less in HSE06-D3(BJ) and RPBE (under 1%), and by 0.031 eV in rev-vdW-DF2 (3%). In the 38 quickest of 64 cases that were repeated whole, r²SCAN+rVV10's values differed by a median 0.013 eV (1%). But three of those searches ended with another path or site, and had values up to fourfold, or 1.5 eV, apart. RPBE has no dispersion term, so can put a state that dispersion binds, as it does a large adsorbed molecule, far too high. The methods' agreement is therefore also counted without it."}], "members": [{"member": "one NH₃ from the gas, which leaves bound to the hydrogen halide", "r²SCAN+rVV10": -1.37, "CCSD(T) on a cluster": -1.26, "HSE06-D3(BJ)": -1.34, "rev-vdW-DF2": -1.3, "RPBE": -0.76, "ωB97M-V on a cluster": -1.28}, {"member": "one NMe₃ from the gas, which leaves bound to the hydrogen halide", "note": "Its own record lists a doubt. Its path starts with one bond already parted, for which no saddle was located.", "r²SCAN+rVV10": -1.54, "HSE06-D3(BJ)": -1.5, "rev-vdW-DF2": -1.47, "RPBE": -0.68}, {"member": "one pyridine from the gas, which leaves bound to the hydrogen halide", "note": "Its own record lists a doubt. Its path starts with one bond already parted, for which no saddle was located.", "r²SCAN+rVV10": -1.73, "HSE06-D3(BJ)": -1.76, "rev-vdW-DF2": -1.68, "RPBE": -0.66, "ωB97M-V on a cluster": -1.74}], "agreement": {"margin": 0.03, "all methods but CCSD(T) on a cluster and RPBE and ωB97M-V on a cluster": {"on_each_member's_sign": {"agree": 3, "disagree": 0}, "on_each_pair's_order": {"agree": 3, "disagree": 0}}, "all methods": {"on_each_member's_sign": {"agree": 3, "disagree": 0}, "on_each_pair's_order": {"agree": 0, "disagree": 2, "too_close_to_tell": 1}}, "HSE06-D3(BJ) against r²SCAN+rVV10": {"on_each_member's_sign": {"agree": 3, "disagree": 0}, "on_each_pair's_order": {"agree": 3, "disagree": 0}, "mean_difference": 0.0133, "mean_absolute_difference_as_percent_of_the_mean_size": 2.2, "mean_absolute_difference_in_changes_between_members_as_percent_of_their_mean_size": 19.4}, "rev-vdW-DF2 against r²SCAN+rVV10": {"on_each_member's_sign": {"agree": 3, "disagree": 0}, "on_each_pair's_order": {"agree": 3, "disagree": 0}, "mean_difference": 0.0633, "mean_absolute_difference_as_percent_of_the_mean_size": 4.1, "mean_absolute_difference_in_changes_between_members_as_percent_of_their_mean_size": 5.6}, "RPBE against r²SCAN+rVV10": {"on_each_member's_sign": {"agree": 3, "disagree": 0}, "on_each_pair's_order": {"agree": 0, "disagree": 2, "too_close_to_tell": 1}, "mean_difference": 0.847, "mean_absolute_difference_as_percent_of_the_mean_size": 54.7, "mean_absolute_difference_in_changes_between_members_as_percent_of_their_mean_size": 127.8}, "ωB97M-V on a cluster against r²SCAN+rVV10": {"on_each_member's_sign": {"agree": 2, "disagree": 0}, "on_each_pair's_order": {"agree": 1, "disagree": 0}, "mean_difference": 0.04, "mean_absolute_difference_as_percent_of_the_mean_size": 3.2, "mean_absolute_difference_in_changes_between_members_as_percent_of_their_mean_size": 27.8}}}, {"quantity": "the reaction energy, in eV", "methods_and_checks": [{"for": ["one NH₃ from the gas, which leaves bound to the hydrogen halide", "one pyridine from the gas, which leaves bound to the hydrogen halide"], "about": "Plane-wave PAW DFT on slabs in VASP 6.6.1, with no zero-point terms. A learned potential proposed the structures, r²SCAN+rVV10 converged them, and any other method is a single point on those. This sort of step missed our check against measurements. Against 4 measured apparent activation energies, of silanes with silica's OH and of water with Al–CH₃, with zero-point terms added, r²SCAN+rVV10 was off by 0.27 eV on average (31% of their mean size), and too low in 2. On the same structures the error was 0.26 eV (30%) in HSE06-D3(BJ), 0.28 eV (33%) in rev-vdW-DF2, 0.48 eV (56%) in RPBE. Of 5 differences over 0.3 eV between those cases, r²SCAN+rVV10 had the right sign in 3, and was off by 0.45 eV (55%) on average. One reference was measured in supercritical CO₂, and one is our slope through two measured rates. No barrier of a metal precursor, or on a nitride, was checked. As a rough test of energies, one molecule's ligand exchanges in r²SCAN+rVV10 released this share of a whole cycle's measured heat, which includes the film's condensation: 72% for Al₂O₃. These checks, and any counts of repeated searches, are from calculations in our DFT code, another code. On our DFT code's structures for 81 cases, VASP's barriers and energies differed from that code's by a mean 0.016 eV in r²SCAN+rVV10 (1.4% of their mean size), by 0.009 eV or less in HSE06-D3(BJ) and RPBE (under 1%), and by 0.031 eV in rev-vdW-DF2 (3%). In the 38 quickest of 64 cases that were repeated whole, r²SCAN+rVV10's values differed by a median 0.013 eV (1%). But three of those searches ended with another path or site, and had values up to fourfold, or 1.5 eV, apart. RPBE has no dispersion term, so can put a state that dispersion binds, as it does a large adsorbed molecule, far too high. The methods' agreement is therefore also counted without it. A value “on a cluster” is a hybrid's on the slab, corrected to the named method on a cluster that is cut from it, and so isn't independent of that hybrid's."}, {"for": ["one NMe₃ from the gas, which leaves bound to the hydrogen halide"], "about": "Plane-wave PAW DFT on slabs in VASP 6.6.1, with no zero-point terms. A learned potential proposed the structures, r²SCAN+rVV10 converged them, and any other method is a single point on those. This sort of step missed our check against measurements. Against 4 measured apparent activation energies, of silanes with silica's OH and of water with Al–CH₃, with zero-point terms added, r²SCAN+rVV10 was off by 0.27 eV on average (31% of their mean size), and too low in 2. On the same structures the error was 0.26 eV (30%) in HSE06-D3(BJ), 0.28 eV (33%) in rev-vdW-DF2, 0.48 eV (56%) in RPBE. Of 5 differences over 0.3 eV between those cases, r²SCAN+rVV10 had the right sign in 3, and was off by 0.45 eV (55%) on average. One reference was measured in supercritical CO₂, and one is our slope through two measured rates. No barrier of a metal precursor, or on a nitride, was checked. As a rough test of energies, one molecule's ligand exchanges in r²SCAN+rVV10 released this share of a whole cycle's measured heat, which includes the film's condensation: 72% for Al₂O₃. These checks, and any counts of repeated searches, are from calculations in our DFT code, another code. On our DFT code's structures for 81 cases, VASP's barriers and energies differed from that code's by a mean 0.016 eV in r²SCAN+rVV10 (1.4% of their mean size), by 0.009 eV or less in HSE06-D3(BJ) and RPBE (under 1%), and by 0.031 eV in rev-vdW-DF2 (3%). In the 38 quickest of 64 cases that were repeated whole, r²SCAN+rVV10's values differed by a median 0.013 eV (1%). But three of those searches ended with another path or site, and had values up to fourfold, or 1.5 eV, apart. RPBE has no dispersion term, so can put a state that dispersion binds, as it does a large adsorbed molecule, far too high. The methods' agreement is therefore also counted without it."}], "members": [{"member": "one NH₃ from the gas, which leaves bound to the hydrogen halide", "r²SCAN+rVV10": -0.97, "HSE06-D3(BJ)": -0.86, "rev-vdW-DF2": -0.87, "RPBE": -0.7}, {"member": "one NMe₃ from the gas, which leaves bound to the hydrogen halide", "note": "Its own record lists a doubt.", "r²SCAN+rVV10": -1.28, "HSE06-D3(BJ)": -1.12, "rev-vdW-DF2": -1.13, "RPBE": -0.83}, {"member": "one pyridine from the gas, which leaves bound to the hydrogen halide", "note": "Its own record lists a doubt.", "r²SCAN+rVV10": -1.03, "HSE06-D3(BJ)": -0.9, "rev-vdW-DF2": -0.92, "RPBE": -0.7}], "agreement": {"margin": 0.03, "all methods but RPBE": {"on_each_member's_sign": {"agree": 3, "disagree": 0}, "on_each_pair's_order": {"agree": 3, "disagree": 0}}, "all methods": {"on_each_member's_sign": {"agree": 3, "disagree": 0}, "on_each_pair's_order": {"agree": 2, "disagree": 0, "too_close_to_tell": 1}}, "HSE06-D3(BJ) against r²SCAN+rVV10": {"on_each_member's_sign": {"agree": 3, "disagree": 0}, "on_each_pair's_order": {"agree": 3, "disagree": 0}, "mean_difference": 0.133, "mean_absolute_difference_as_percent_of_the_mean_size": 12.2, "mean_absolute_difference_in_changes_between_members_as_percent_of_their_mean_size": 16.1}, "rev-vdW-DF2 against r²SCAN+rVV10": {"on_each_member's_sign": {"agree": 3, "disagree": 0}, "on_each_pair's_order": {"agree": 3, "disagree": 0}, "mean_difference": 0.12, "mean_absolute_difference_as_percent_of_the_mean_size": 11.0, "mean_absolute_difference_in_changes_between_members_as_percent_of_their_mean_size": 16.1}, "RPBE against r²SCAN+rVV10": {"on_each_member's_sign": {"agree": 3, "disagree": 0}, "on_each_pair's_order": {"agree": 2, "disagree": 0, "too_close_to_tell": 1}, "mean_difference": 0.35, "mean_absolute_difference_as_percent_of_the_mean_size": 32.0, "mean_absolute_difference_in_changes_between_members_as_percent_of_their_mean_size": 58.1}}}]}